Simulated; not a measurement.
{"formula": "MgIn2S4", "space_group": "Fd-3m", "property": "band gap under pressure", "method": {"name": "r²SCAN, from cells of slightly less and more volume with the shape and atoms relaxed, at 0 K", "program": "dft", "known_error": "In our tests of r²SCAN on nine mostly stiff crystals without moments, the gap's dE/d ln V was on average 1.0 eV from the measured one and its dE/dP 7 meV per GPa, though a soft crystal's error per GPa can be many times that."}, "notes": ["The remaining notes are on the crystal's structure and ground state.", "The gap in r²SCAN is typically 20 to 30% too narrow, by our tests."], "caution": "Some of these results are doubtful; see the notes after them.", "values": {"gap_slope_with_pressure_meV_per_GPa": 3.7, "gap_slope_with_log_volume_eV": -0.27, "least_direct_gap_slope_with_log_volume_eV": -0.27, "hydrostatic_bulk_modulus_GPa": 72.5}, "structure": {"origin_choice": 2, "cell": {"a": 10.802}, "sites": [["Mg", "8a", 0.125, 0.125, 0.125], ["In", "16d", 0.5, 0.5, 0.5], ["S", "32e", 0.2571, 0.2571, 0.2571]], "relaxed_in": "r²SCAN", "starting_structure": "a calculated one from the Materials Project"}, "ground_state": {"method": "r²SCAN", "program": "dft", "energy_above_hull_meV_per_atom": 0, "band_gap_eV": 2.21, "magnetic_order": "none"}, "notes_on_the_results": {"notes": ["With 2% less and more volume (steps of 0.02 in ln V), and the shape and atoms relaxed, the pressure changes by +1.51 and −1.39 GPa, which is a bulk modulus of 72.5 GPa.", "The r²SCAN gap changes by +4 meV when squeezed and by −7 meV when stretched, so dE/d ln V is −0.27 eV and dE/dP is 3.7 meV per GPa.", "The gap stays direct, so the least direct gap has nearly the same slope.", "A slope of under 1 eV in the volume is within the method's error, so even its sign is unsure.", "The remaining notes are on the crystal's structure and ground state.", "Only estimates put some other structures of this formula higher, so one may still be lower. They rest partly on a stored DFT result in the DFT code's r²SCAN+rVV10, shifted by a fit to the scale of the DFT code's r²SCAN, and partly on a structure that a learned potential relaxed, and DFT didn't."]}, "run_times": {"this_property": ["r²SCAN relaxation in a fixed cell, 2 runs (14 atoms, 5×5×5 k-mesh): 3 s (1 step) and 7 s (3 steps) on 16 vCPUs (AMD EPYC).", "r²SCAN relaxation in a fixed cell (14 atoms, 5×5×5 k-mesh, 3 steps): 20 s on 4 vCPUs (Intel Xeon).", "r²SCAN single point with band energies, 3 runs (14 atoms, 3×3×3 k-mesh, bands at 8 k-points): 7 s each on 4 vCPUs (Intel Xeon), summing to 21 s.", "Together these used 5.4 vCPU-minutes."]}}